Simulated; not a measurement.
{"property": "binding of a point defect to a dislocation", "host": "GaP", "host_structure": "zinc-blende", "dislocation": "90° Shockley partial", "burgers_vector": "1/6⟨112⟩, 2.23 Å long", "line": "⟨110⟩", "glide_plane": "{111}", "core": "Ga core", "form": "glide set, with the double-period reconstruction", "defect": "N in place of P", "series": ["Substitutes for P, and its vacancy, at the 90° Shockley partial (Ga core; double period) in GaP, by defect", "N in place of P at the dislocations of GaP, by dislocation"], "definition": "The defect's energy in the perfect crystal less that at its best place found at the core, each over the same cell without it, so that a positive value means attraction. The defect is defined by the atoms added and removed, and may take any shape. The main value has the Fermi level at the middle of each method's own gap, and on each side the charge that HSE06 makes stable there, among those found. The cores' own bands keep their filling.", "cell": "A periodic cell of 576 atoms, 15.4 Å long along the line, has two straight dislocations of opposite sign, joined by a ribbon of intrinsic stacking fault. Each lies 19 Å from the nearest other, and the cell was strained to cancel its mean stress, except along the line. The two cores are chemically unlike, and can carry opposite charges, which shifts each one's electrostatic potential. One dislocation takes the defect.", "method": "Plane-wave PAW DFT in our DFT code, at 0 K, with no vibrations or spin–orbit coupling. Every run has a cutoff of 330 eV (the middle of its fade, and below the program's default for many elements) and Gaussian smearing of 0.01 eV. r²SCAN relaxed the structures, at its own lattice. The values in HSE06 and a dielectric-dependent r²SCAN hybrid (10.7% exact exchange, which is 1/ε∞ in r²SCAN) are single points on those. Each supercell's energy follows our DFT code's search for lower electronic states, magnetic ones included. The reference is a perfect supercell of 576 atoms with the same length along the line. Forces are under 0.02 eV/Å, at the k-point (¼, ¼, ¼). Charged cells have Kumagai and Oba's correction, with r²SCAN's static permittivity (a mean of 11.4), and the two cells are aligned by the potential at the atoms farthest from the cores. A charge counts only where our own test finds its carriers bound to the defect, and not spread through the cell or along a core. A carrier that only a hybrid's own relaxation would trap is missed.", "search": "At the core the learned potential PET-MAD made 64 relaxations, from unlike sites and from random leaps. At each charge of the main search another learned potential relaxed 44 starts. DFT relaxed 27 structures: the lowest of those and some sites picked for their strain or bonding, and at other charges its own lowest and some with a bond opened. The perfect crystal was searched likewise, with 5 in DFT.", "known_errors": "This kind of calculation missed its small check against measurements. In Si, r²SCAN binds neutral O 44% and neutral B 90% more strongly than measured, and neutral Au 53% more weakly, though measurements average over sites. A weaker check of sites, mostly against images of nitride alloys, passed with 9 of 10: in eight cases in GaN, AlN and diamond (four from one experiment) r²SCAN puts the solute on the observed side of the core, as its size alone would, and in GaN it picks the dislocation that gathers more Al, but not the one that gathers more Mg. Binding energies in other hosts, and the charge levels, are unchecked. In 15 repeats, a cell with 1.8 times the atoms changed r²SCAN's binding by 0.025 eV (3%) on average, and by up to 0.08 eV (20%) for a charged dopant in GaAs. In 5, a longer line changed it by 0.016 eV (1%) on average. In 29 random cases, two searches from different seeds, one twice as wide and neither with exchanges of atoms, gave main values within 0.05 eV in 25. For a vacancy and an interstitial in SiC they differed by 0.6 and 0.7 eV (19 and 66%). In 6 cases the energy at some charge differed by over 0.1 eV, so the other charges and the levels are less sure. On 67 bindings in 14 semiconductors, r²SCAN in VASP differed by 0.024 eV (2%) on average, and at most by 0.18 eV (43%), for Cu in InP. That leaves out five in which VASP ended in another spin state, and those in which it gave no value. In 58 tests of r²SCAN, PBEsol and RPBE on small cells, these settings gave forces within 0.5% of those at 600 eV with the default cores.", "charge": {"at_the_core": 0, "in_the_perfect_crystal": 0}, "binding_energy_eV": {"r²SCAN": 0.54, "HSE06": 0.56, "dielectric-dependent r²SCAN hybrid": 0.56}, "by_charge": {"+3": {"r²SCAN at the core": "4 Ga at 1.94–2.06 Å, 1.0 μB, but not stable while the clean core is neutral, so the core itself may hold these carriers", "r²SCAN in the perfect crystal": "not calculated"}, "+2": {"r²SCAN at the core": "4 Ga at 2.00–2.07 Å, 0.0 μB, but not stable while the clean core is neutral, so the core itself may hold these carriers", "r²SCAN in the perfect crystal": "leaves holes in a band"}, "+1": {"r²SCAN at the core": "4 Ga at 2.00–2.08 Å, 1.0 μB, but not stable while the clean core is neutral, so the core itself may hold these carriers", "r²SCAN in the perfect crystal": "not calculated"}, "0": {"r²SCAN at the core": "4 Ga at 2.00–2.08 Å, 0.0 μB", "r²SCAN in the perfect crystal": "4 Ga at 2.05–2.06 Å, 0.0 μB", "binding_eV": {"r²SCAN": 0.54, "HSE06": 0.56}}, "−1": {"r²SCAN at the core": "not calculated", "r²SCAN in the perfect crystal": "4 Ga at 2.04–2.05 Å, 1.0 μB"}, "−2": {"r²SCAN at the core": "changes the other dislocation's bonds, probably by passing carriers to it", "r²SCAN in the perfect crystal": "4 Ga at 2.04–2.05 Å, 0.0 μB, and metastable, as freeing carriers to a band gains 0.22 eV"}}, "charge_levels": {"about": "Transitions between the charges that count, in eV above the perfect crystal's valence edge, so with no shallow, hydrogen-like ones. HSE06 has only the charges that r²SCAN makes stable, or nearly so, in or near its gap, at the core or in the crystal. The core's are given only within the window in which the clean core stays neutral, as judged by the clean array's bands and by opening a bond to trap two carriers.", "r²SCAN": {"crystal's_gap": 1.85, "in_the_perfect_crystal": "none found", "window": [0.45, 1.27], "at_the_core": "none found", "binding_eV_with_the_Fermi_level_at_the_window's_ends": [0.58, 0.54]}, "HSE06": {"crystal's_gap": 2.23, "in_the_perfect_crystal": "none found", "window": [0.75, 1.72], "at_the_core": "none found", "binding_eV_with_the_Fermi_level_at_the_window's_ends": [0.58, 0.56]}}, "by_place": {"about": "r²SCAN's binding at each unlike place that it relaxed, with the charge 0 there and in the perfect crystal.", "columns": ["x from the core's middle (Å)", "y", "the clean site's volume (% over the crystal's)", "nearest atoms", "binding (eV)"], "rows": [[-3.3, 3.1, -2.6, "4 Ga at 2.00–2.08 Å", 0.54], [3.1, 3.1, -3.5, "4 Ga at 1.98–2.07 Å", 0.52], [-4.1, -0.2, -3.0, "4 Ga at 1.99–2.07 Å", 0.41], [0.7, -0.2, 1.4, "4 Ga at 2.02–2.14 Å", 0.08], [-10.2, -9.7, 0.2, "4 Ga at 2.05–2.06 Å", -0.02, "between the dislocations"], [-2.8, -3.4, 8.3, "3 Ga at 1.94–1.95 Å", -0.83]]}, "structures_in_r²SCAN": {"about": "Of the main states. Atoms are given in Å from the guest, with z along the line, and at the core y normal to {111}. The crystal's nearest neighbours are 2.36 Å apart. A Löwdin charge depends on its basis, and suits only a comparison of the two places.", "clean_core": {"period_ang": 7.71, "in_7.71_ang_of_line": {"rings_of_3_4_5_or_7_atoms": {"5": 4, "7": 8}, "atoms_without_their_four_usual_neighbours": {"Ga bonded to 1 Ga and 3 P": 4}}, "shortest_and_longest_bonds_ang": {"Ga–P": [2.31, 2.51], "Ga–Ga": [2.46, 2.46]}, "least_and_greatest_bond_angle_deg": [93, 137]}, "at_the_core": {"ang_from_the_core's_middle": 4.6, "side": "the extra half-plane's (compressed)", "clean_site's_Voronoi_volume_percent_over_the_crystal's": -2.6, "clean_site's_neighbours": {"Ga": 4}, "nearest_atoms": "4 Ga at 2.00–2.08 Å", "ang_off_its_site": 0.06, "host_atoms_that_moved_over_0.3_bonds": 0, "Lowdin_charge_e": -0.74, "moment_added_to_the_cell_muB": 0.0, "atoms": ["N 0.00 0.00 0.00", "Ga -0.92 0.57 -1.68", "Ga -0.93 0.59 1.68", "Ga 1.91 0.65 -0.07", "Ga 0.38 -2.03 0.21", "P 3.16 -0.05 1.81", "P 2.10 3.01 -0.06", "P -0.58 -3.18 -1.74", "P -3.16 -0.16 -1.87", "P -1.12 2.96 1.88", "P -1.12 2.95 -1.91", "P -3.17 -0.17 1.88", "Ga 2.60 -2.28 1.29", "P 3.15 -0.12 -1.98", "P 0.02 -0.15 3.75", "P 0.01 -0.16 -3.78", "P -0.82 -3.24 1.93"]}, "in_the_perfect_crystal": {"nearest_atoms": "4 Ga at 2.05–2.06 Å", "ang_off_its_site": 0.0, "host_atoms_that_moved_over_0.3_bonds": 0, "Lowdin_charge_e": -0.72, "moment_added_to_the_cell_muB": 0.0, "relaxation_volume_from_the_cell's_pressure_ang3": -21.8, "atoms": ["N 0.00 0.00 0.00", "Ga 1.94 0.68 0.00", "Ga 0.00 -2.05 0.00", "Ga -0.97 0.68 1.68", "Ga -0.97 0.68 -1.68", "P 1.09 -3.07 -1.89", "P 1.09 -3.07 1.89", "P 3.26 0.00 1.89", "P 3.26 0.00 -1.89", "P -3.26 0.00 1.88", "P -3.26 0.00 -1.88", "P -1.08 3.07 1.88", "P -1.08 3.07 -1.88", "P -2.17 -3.07 0.00", "P 2.17 3.07 0.00", "P 0.00 0.00 3.78", "P 0.00 0.00 -3.78"]}}, "run_times": ["r²SCAN relaxation of the host alone in the dipole's cell, with a search for lower electronic states, in our DFT code (576 atoms): 44 s on one H200.", "a search of a defect's sites and shapes, with the learned potential PET-MAD, 2 runs (576 atoms): 265 to 288 s each on 16 vCPUs (AMD EPYC, AMD EPYC 9755).", "r²SCAN relaxation of the defect in the dipole's cell, with a search for lower electronic states, in our DFT code, 27 runs (576 atoms): 43 to 142 s each on one H100.", "relaxations with a learned potential, and not DFT, 9 runs (576 atoms): 5 to 12 s each on one shared H100.", "r²SCAN relaxation of the host after the guest has left, in the dipole's cell, with a search for lower electronic states, in our DFT code, 2 runs (576 atoms): 63 to 69 s each on one H100.", "HSE06 single point of the defect in the dipole's cell, with a search for lower electronic states, in our DFT code, 4 runs (576 atoms): 94 to 100 s each on one H100.", "HSE06 single point of the host alone in the dipole's cell, with a search for lower electronic states, in our DFT code (576 atoms): 79 s on one H200.", "r²SCAN relaxation of carriers that the clean core traps, in the dipole's cell, with a search for lower electronic states, in our DFT code, 2 runs (576 atoms): 54 to 75 s each on one H200.", "HSE06 single point of carriers that the clean core traps, in the dipole's cell, with a search for lower electronic states, in our DFT code (576 atoms): 81 s on one H200.", "dielectric-dependent r²SCAN hybrid single point of the defect in the dipole's cell, with a search for lower electronic states, in our DFT code (576 atoms): 120 s on one H100.", "dielectric-dependent r²SCAN hybrid single point of the host alone in the dipole's cell, with a search for lower electronic states, in our DFT code (576 atoms): 105 s on one H200.", "r²SCAN relaxation of the host alone in the perfect supercell, with a search for lower electronic states, in our DFT code (576 atoms): 35 s on one H200.", "r²SCAN relaxation of the defect in the perfect supercell, with a search for lower electronic states, in our DFT code, 5 runs (576 atoms): 45 to 160 s each on one H100.", "HSE06 single point of the defect in the perfect supercell, with a search for lower electronic states, in our DFT code, 3 runs (576 atoms): 93 to 228 s each on one H100.", "HSE06 single point of the host alone in the perfect supercell, with a search for lower electronic states, in our DFT code (576 atoms): 79 s on one H200.", "dielectric-dependent r²SCAN hybrid single point of the defect in the perfect supercell, with a search for lower electronic states, in our DFT code (576 atoms): 127 s on one H100.", "dielectric-dependent r²SCAN hybrid single point of the host alone in the perfect supercell, with a search for lower electronic states, in our DFT code (576 atoms): 112 s on one H200."]}